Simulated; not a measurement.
{"step": "Rh(cyclo[CCHCHCHCH])(cod)* → Rh(cod)* + cyclo[CCHCHCHCH]*", "abbreviations": {"cod": "1,5-cyclooctadiene, C8H12"}, "face": "Rh(211)", "about": "Part of a network of reactions for the thermal atomic layer deposition of Rh on itself. The slab was cut from the crystal at rev-vdW-DF2's lattice (a = 3.811 Å), and is 8.4 Å thick, with its lowest 50% of atoms held. It has (111) terraces three atoms wide, between (100) steps. In rev-vdW-DF2's tests of this slab with Cl, CO and an adatom, a finer k-mesh than the energies' moved an energy of adsorption by up to 0.02 eV (1.3%), a wider cell (where the site was the same) by 0.006 eV (0.4%), and more held layers by 0.03 eV (1.7%), where the percentages are of those energies' mean size. The clean slab has no moment in rev-vdW-DF2, but r²SCAN+rVV10 has a magnetic state that is 2 meV an atom lower, which isn't used.", "method": "Plane-wave PAW DFT in our DFT code. rev-vdW-DF2 made the structures and vibrations, from starts that learned potentials proposed, and r²SCAN+rVV10, optB88-vdW and RPBE are single points on those structures. optB88-vdW is close kin to rev-vdW-DF2, so their agreement shows little, and RPBE has no dispersion, so it binds large fragments too weakly. A star marks what is adsorbed. Each fragment is alone in its cell on a clean face, where a film that grows is crowded and rough. Energies are electronic, with no zero-point energy unless they say so. The slab is Rh120, with its lowest 60 atoms held, in a cell of 1.78 nm² by 27.5 Å, with a dipole correction. Its k-mesh is 2×2 shifted for structures and 2×2 shifted for energies, which are extrapolated from a Gaussian smearing of 0.2 eV. Each energy had a search for lower electronic states. rev-vdW-DF2's also tested for a magnet, and the other methods have spin only where it found one. Wavenumbers are with the slab held still, so by the reduced mass the stretch of a bond to one of its atoms is too low, by up to about half where that atom is much the lighter. Reactants and products are each at their lowest found, and apart, from runs that aren't among those timed here. Atoms count as bonded within 1.22 times the sum of their covalent radii plus 0.1 Å, and hollows of different stacking aren't told apart.", "search": "The learned potential PET-MAD began 32 scans, and refined the lowest, which it also tried at 24 other places. Another learned potential climbed from 32 copies of the lowest tops. DFT tried 4 of the lowest paths, and a lower one may exist. Moves between sites and conformers are taken to be faster than the step. One calculator jumped between all these structures, which is the likely cause of any warning on its trajectory's energy.", "known_errors": ["Against 15 barriers of small molecules on Ru, Rh, Ir and NiAl, derived from measurements (three are those of functionals that match molecular beams, one of them RPBE), the mean absolute error was 0.41 eV (46% of the mean size) in rev-vdW-DF2, 0.50 (55%) in r²SCAN+rVV10, 0.35 (39%) in optB88-vdW and 0.16 (18%) in RPBE. On average rev-vdW-DF2 put the 7 from the gas 0.56 eV (77%) too low, the 5 splittings on the surface 0.29 eV (31%) too low and the 3 recombinations 0.28 eV (22%) too high. In rev-vdW-DF2, 29 differences between them of over 0.2 eV (0.87 on average) were 58% off, and 86% had the right sign. So rev-vdW-DF2 missed our pass mark (0.2 eV and 25%, with differences under 50% off and 85% right in sign). RPBE met it. Trends between faces are barely tested. No measured case had a halogen, a precursor or a large ligand, or was on Mo or a silicide.", "In all 26 whole reactions that were checked against tabulated enthalpies (of metal halides, carbonyls and RuO₄), all four methods put the way from the gaseous precursor to the film too far uphill, by a mean 1.6 to 1.9 eV a molecule (47% to 57% of the mean size). Their spread doesn't show this error, and how it's shared among the steps is unknown.", "A random 162 steps were searched again on PET-MAD alone, about three times as hard and from another seed. In rev-vdW-DF2 its top was over 0.1 eV lower (about 14% of a typical barrier) in 24, and that much higher in 11. Only 10 of the lower ones were converged saddles that lead to the products, and those were at most 0.5 eV lower.", "As a test of the program alone, VASP made r²SCAN+rVV10 single points on the same structures for 1099 steps of smaller fragments without spin. Its barriers differed from our DFT code's by a mean 0.004 eV (0.6% of their mean size), and by at most 0.03."], "outcome": "On the lowest proposed path DFT found no saddle, and its products relaxed straight back to the reactants. The path may rise further, so the barrier is a lower bound for it. The top is no stationary point: DFT relaxed it with its reacting coordinates held where PET-MAD's path was highest, and with springs on any other bond within the adsorbate that was about to part.", "top_above_the_reactants_eV": {"rev-vdW-DF2": 0.54, "r²SCAN+rVV10": 0.55, "optB88-vdW": 0.52, "RPBE": 0.51, "range": "0.04 eV, 8% of their mean size (0.03 eV without RPBE)"}, "reaction_energy_eV": {"rev-vdW-DF2": -0.37, "r²SCAN+rVV10": -0.5, "optB88-vdW": -0.37, "RPBE": -0.35, "range": "0.15 eV, 38% of their mean size (0.13 eV without RPBE)", "signs": "agree"}, "rates": {"about": "By transition-state theory, at kT/h over the highest in free energy of the top and the two sides, with no tunnelling, diffusion or count of equivalent paths. Where two fragments meet, a constant is per site, and is to be multiplied by both coverages. The adsorbate's atoms vibrate harmonically on a rigid slab, with imaginary modes and those under 50 cm⁻¹ raised to that, which understates the entropy of what is loosely bound.", "°C": [200, 300, 400], "forward": {"rev-vdW-DF2_zero_point_change_to_the_top_eV": -0.04, "rev-vdW-DF2_prefactor_over_the_top_at_300_°C_per_s": "6.9e+12", "log10_rate_constant_per_s": {"rev-vdW-DF2": [7.5, 8.5, 9.2], "r²SCAN+rVV10": [7.4, 8.4, 9.1], "optB88-vdW": [7.7, 8.6, 9.3], "RPBE": [7.8, 8.7, 9.4], "range": [0.4, 0.3, 0.3], "range_without_RPBE": [0.3, 0.2, 0.2]}}, "backward": {"rev-vdW-DF2_zero_point_change_to_the_top_eV": -0.04, "rev-vdW-DF2_prefactor_over_the_top_at_300_°C_per_s": "6.8e+11", "log10_rate_constant_per_s": {"rev-vdW-DF2": [2.7, 4.3, 5.4], "r²SCAN+rVV10": [1.1, 2.9, 4.3], "optB88-vdW": [2.8, 4.4, 5.5], "RPBE": [3.2, 4.7, 5.8], "range": [2.1, 1.8, 1.5], "range_without_RPBE": [1.7, 1.5, 1.2]}}}, "in_rev-vdW-DF2": {"apart": {"Rh(cyclo[CCHCHCHCH])(cod)*": "Rh to 5 Rh; C to 1 Rh (×7); H to 1 Rh", "Rh(cod)*": "Rh to 5 Rh", "cyclo[CCHCHCHCH]*": "C to 3 Rh; C to 1 Rh (×4)"}, "along_the_path": {"before": {"eV_against_the_top_on_the_structures_mesh": -0.35, "parting_Rh1–C22_Å": 2.14, "bonded": "Rh to 5 Rh; C to 1 Rh (×6); H to 1 Rh"}, "top": {"eV_against_the_top_on_the_structures_mesh": 0.0, "parting_Rh1–C22_Å": 2.87, "bonded": "Rh to 5 Rh; C to 1 Rh (×5); H to 1 Rh; C to 2 Rh"}}, "at_the_top": {"bonds_to_the_slab_Å": {"Rh1–Rh(s)": [2.64, 2.65, 2.67, 2.75, 2.75], "C12–Rh(s)": [2.11], "H13–Rh(s)": [1.95], "C22–Rh(s)": [2.06, 2.39], "C23–Rh(s)": [2.11], "C25–Rh(s)": [2.4], "C27–Rh(s)": [2.2], "C29–Rh(s)": [2.09]}, "own_bonds_Å": {"Rh1–C2": 2.16, "Rh1–C4": 2.22, "C2–C4": 1.42, "C4–C6": 1.52, "C6–C9": 1.55, "C9–C12": 1.52, "C12–H13": 1.16, "Rh1–C14": 2.12, "C12–C14": 1.49, "C14–C16": 1.52, "C2–C19": 1.51, "C16–C19": 1.54, "C22–C23": 1.48, "C23–C25": 1.44, "C25–C27": 1.45, "C22–C29": 1.48, "C27–C29": 1.49}, "bader_charge_e": -0.32, "bader_charges_e": {"Rh1": 0.23, "C2": -0.08, "C4": -0.12, "C6": 0.04, "C9": 0.05, "C12": -0.13, "C14": -0.07, "C16": 0.05, "C19": 0.05, "C22": -0.21, "C23": -0.11, "C25": -0.09, "C27": -0.1, "C29": -0.1}, "work_function_eV": {"clean": 5.14, "with_it": 4.28}, "d_band_centre_of_the_bonded_atoms_when_clean_eV": -1.72, "largest_move_of_a_slab_atom_Å": 0.24, "wavenumbers_cm-1": "48 68 75 85 90 116 142 151 183 202 204 213 234 255 283 306 347 371 387 417 470 506 542 572 605 624 663 716 747 748 752 761 766 788 793 811 843 844 854 910 919 931 941 948 962 976 996 1021 1027 1043 1073 1079 1110 1127 1166 1182 1191 1197 1203 1225 1241 1267 1291 1296 1297 1320 1328 1331 1337 1403 1414 1427 1433 1449 2280 2809 2863 2883 2884 2900 2930 2941 2957 2976 2984 3036 3047 3049 3049 3111", "structure_Å": "Rh1 0.00 0.00 0.96; C2 -0.21 0.60 3.03; H3 0.13 1.64 3.06; C4 -1.52 0.36 2.55; H5 -2.10 1.28 2.30; C6 -2.42 -0.78 3.00; H7 -3.33 -0.75 2.37; H8 -2.75 -0.55 4.03; C9 -1.87 -2.22 2.98; H10 -2.72 -2.91 2.93; H11 -1.35 -2.44 3.93; C12 -0.91 -2.52 1.84; H13 -0.76 -3.67 1.79; C14 0.42 -1.86 1.88; H15 1.12 -2.37 1.19; C16 1.12 -1.54 3.19; H17 1.18 -2.45 3.82; H18 2.16 -1.28 2.93; C19 0.49 -0.37 3.97; H20 -0.23 -0.73 4.72; H21 1.28 0.17 4.52; C22 2.34 1.64 1.25; C23 3.62 1.74 1.96; H24 4.20 0.92 2.39; C25 3.88 3.13 2.22; H26 4.74 3.52 2.78; C27 2.72 3.92 1.88; H28 2.43 4.81 2.45; C29 1.71 2.98 1.35; H30 0.64 3.11 1.57; Rh(s) -0.11 1.43 -1.38; Rh(s) 0.46 -1.22 -1.37; Rh(s) 2.28 0.53 -0.48; Rh(s) -2.28 0.97 0.04; Rh(s) -1.76 -1.76 0.06; Rh(s) -1.22 -4.35 0.03; Rh(s) 4.29 2.25 0.03; Rh(s) 3.58 4.91 0.11; Rh(s) 1.77 3.19 -0.73"}}, "notes": ["Whatever has over nine atoms other than H is in a wider cell than the rest. Each energy is taken against its own cell's clean slab."], "doubts": ["Some of these results are doubtful; see the notes after them."], "notes_on_the_results": {"doubts": ["Rh(cyclo[CCHCHCHCH])(cod)* has a ring that lies on the slab, and holds its Rh by only one carbon, so it's well on the way to splitting."]}, "run_times": ["a search for a fragment's poses with the learned potential PET-MAD (150 atoms): 1,911 s on 16 vCPUs (AMD EPYC).", "a search for a step's saddles with the learned potential PET-MAD (150 atoms): 1,647 s on 16 vCPUs (AMD EPYC).", "rev-vdW-DF2 search for a saddle and its ends in our DFT code, with the learned potential PET-MAD choosing the steps, 2 runs (150 atoms): 3,614 to 10,137 s each on 16 vCPUs (Intel Xeon).", "rev-vdW-DF2 relaxation of a slab in our DFT code (120 atoms): 124 s on 16 vCPUs (AMD EPYC).", "rev-vdW-DF2 single point on a slab in our DFT code, with a search for lower electronic states, 3 runs (120 to 150 atoms): 92 to 717 s each on 16 vCPUs (AMD EPYC).", "r²SCAN+rVV10 single point on a slab in our DFT code, with a search for lower electronic states, 2 runs (120 to 150 atoms): 231 to 309 s each on 16 vCPUs (AMD EPYC).", "optB88-vdW single point on a slab in our DFT code, with a search for lower electronic states, 2 runs (120 to 150 atoms): 103 to 150 s each on 16 vCPUs (AMD EPYC).", "RPBE single point on a slab in our DFT code, with a search for lower electronic states, 2 runs (120 to 150 atoms): 76 to 110 s each on 16 vCPUs (AMD EPYC).", "searches for saddles and their ends with a learned potential, and not DFT (150 atoms): 37 s on one shared H100.", "rev-vdW-DF2 force constants of an adsorbate by finite differences in our DFT code, 5 runs (150 atoms): 1,906 to 3,188 s each on 16 vCPUs (AMD EPYC, Intel Xeon)."]}